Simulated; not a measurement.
{"formula": "NbTcSe4", "space_group": "Cm", "property": "band gap", "method": {"name": "HSE06, without phonons or spin–orbit coupling", "program": "dft", "known_error": "In our tests HSE06 closed several narrow gaps, of up to 0.3 eV, and an optical one of 0.75 eV. A zero can also be false where the real crystal has a lower symmetry."}, "notes": ["The calculation keeps the crystal's symmetry, so it could miss a gap that needs orbitals or charges to order, or atoms to pair."], "structure": {"cell": {"a": 13.716, "b": 3.342, "c": 5.988, "beta": 112.11}, "sites": [["Nb", "2a", 0, 0, 0], ["Tc", "2a", 0.4871, 0, 0.6009], ["Se", "2a", 0.1017, 0, 0.4804], ["Se", "2a", 0.3838, 0, 0.135], ["Se", "2a", 0.6397, 0, 1.0024], ["Se", "2a", 0.8498, 0, 0.5906]], "relaxed_in": "r²SCAN+rVV10", "starting_structure": "a calculated one from the Alexandria database"}, "values": {"band_gap_eV": 0.0}, "ground_state": {"method": "r²SCAN+rVV10", "program": "dft", "energy_above_hull_meV_per_atom": 58, "band_gap_eV": 0.0, "magnetic_order": "none"}, "run_times": {"this_property": ["HSE06 single point with band energies (6 atoms, 135 k-points, bands at 12 k-points): 57 s on 16 vCPUs (Intel Xeon).", "HSE06 single point (6 atoms, 135 k-points): 26 s on 16 vCPUs (Intel Xeon).", "Together these used 22 vCPU-minutes."]}}